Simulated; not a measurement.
{"series": "Crystals in P6_3mc with 2+6+6 La and 6 X in the primitive cell: Hall coefficients", "what_changes": "the element X, and at times its site or the structure's type", "about": "These values are gathered from the members' own records, and the series may have further members that aren't given here. A pair of members is compared in the methods that have both. The methods disagree on it if two put it in opposite orders, each by more than any stated margin, and it's otherwise too close to tell if one is within that margin. Signs are counted likewise. A percentage is null where the mean size is within the margin. Agreement between methods doesn't show that they're right.", "quantities": [{"quantity": "the mean weak-field Hall coefficient at 295 K, for equal mean free paths, in 1e-10 m³/C"}, {"quantity": "the mean weak-field Hall coefficient at 295 K, for equal relaxation times, in 1e-10 m³/C"}, {"quantity": "the transverse magnetoresistance at 295 K, in 10 T and for a path of 10 nm, in %", "methods_and_checks": ["Plane-wave PAW DFT, on perfect crystals at zero pressure, some of which may really be disordered, or stable only at another pressure or temperature. The main method is r²SCAN. Every method takes the main one's 0 K lattice. The transport is semiclassical, and the scattering isn't calculated: all states are assumed to have equal paths. It's a mean over three axes at right angles, and has no lab check."], "members": [{"member": "La7Ni3 (P6_3mc)", "note": "In HSE06 the program warned of a possible lower state, with a gap or unpaired spins, though true metals can get that warning too. None was searched for.", "r²SCAN": 6.0, "PBEsol": 6.0, "LAK": 5.8, "HSE06": 5.3}, {"member": "La7Rh3 (P6_3mc)", "note": "In HSE06 the program warned of a possible lower state, with a gap or unpaired spins, though true metals can get that warning too. None was searched for.", "r²SCAN": 6.9, "PBEsol": 6.7, "LAK": 6.7, "HSE06": 6.6}, {"member": "La7Pd3 (P6_3mc)", "note": "In HSE06 the program warned of a possible lower state, with a gap or unpaired spins, though true metals can get that warning too. None was searched for.", "r²SCAN": 5.0, "PBEsol": 4.8, "LAK": 4.7, "HSE06": 4.2}, {"member": "La7Ir3 (P6_3mc)", "note": "In HSE06 the program warned of a possible lower state, with a gap or unpaired spins, though true metals can get that warning too. None was searched for.", "r²SCAN": 7.0, "PBEsol": 7.0, "LAK": 6.9, "HSE06": 6.9}, {"member": "La7Pt3 (P6_3mc)", "note": "In HSE06 the program warned of a possible lower state, with a gap or unpaired spins, though true metals can get that warning too. None was searched for.", "r²SCAN": 5.5, "PBEsol": 5.7, "LAK": 5.4, "HSE06": 5.1}], "agreement": {"margin": 0.01, "all methods": {"on_each_member's_sign": {"agree": 5, "disagree": 0}, "on_each_pair's_order": {"agree": 9, "disagree": 1}}, "PBEsol against r²SCAN": {"on_each_member's_sign": {"agree": 5, "disagree": 0}, "on_each_pair's_order": {"agree": 10, "disagree": 0}, "mean_difference": -0.04, "mean_absolute_difference_as_percent_of_the_mean_size": 2.0, "mean_absolute_difference_in_changes_between_members_as_percent_of_their_mean_size": 18.5}, "LAK against r²SCAN": {"on_each_member's_sign": {"agree": 5, "disagree": 0}, "on_each_pair's_order": {"agree": 10, "disagree": 0}, "mean_difference": -0.18, "mean_absolute_difference_as_percent_of_the_mean_size": 3.0, "mean_absolute_difference_in_changes_between_members_as_percent_of_their_mean_size": 9.3}, "HSE06 against r²SCAN": {"on_each_member's_sign": {"agree": 5, "disagree": 0}, "on_each_pair's_order": {"agree": 10, "disagree": 0}, "mean_difference": -0.46, "mean_absolute_difference_as_percent_of_the_mean_size": 7.6, "mean_absolute_difference_in_changes_between_members_as_percent_of_their_mean_size": 33.3}}}]}